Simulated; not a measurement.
{"formula": "YNbON2", "space_group": "P1", "property": "relaxed structure and formation energy", "method": {"name": "r²SCAN", "program": "dft", "known_error": "On compounds other than oxides and halides in our tests, it missed measured formation enthalpies by 0.06 eV per atom and volumes by 1.6% on average. Its competing phases and elements may have used any of our builds. Put on one zero, their energies agreed within 0.13 meV per atom in nine of ten, but about one magnetic run in fifty ended in another state."}, "notes": ["A learned potential took the relaxation's first steps, and DFT finished it. No distortion of lower symmetry was looked for, except any that an order of spins or orbitals brings, so the crystal may be unstable against one.", "The hull is built from a list of measured and predicted phases of these elements, in the same method. Most of those were relaxed by a learned potential and then loosely by DFT, which in a few left the potential's cell as it was.", "In our tests the cohesive energies of 22 transition metals missed by 0.4 eV per atom on average, and a compound carries its elements' errors in proportion.", "A label such as Y1 counts that element's sites, in the structure's order.", "The formation energy is relative to hcp Y (ferromagnetic in r²SCAN, unlike the real metal; the moments lower that metal by about 40 meV per Y atom), bcc Nb, O₂ molecules and N₂ molecules.", "Our list of phases has no other structure of this formula, so none was compared.", "The gap in r²SCAN is typically 20 to 30% too narrow, by our tests."], "structure": {"cell": {"a": 7.886, "b": 7.897, "c": 7.991, "alpha": 87.7, "beta": 89.93, "gamma": 89.83}, "sites": [["Y", "1a", 0, 0, 0], ["Y", "1a", 0.0062, 0.4929, 0.0077], ["Y", "1a", 0.0036, 0.9844, 0.5162], ["Y", "1a", 0.0112, 0.5124, 0.5017], ["Y", "1a", 0.4997, 0.4205, 0.4596], ["Y", "1a", 0.5087, 0.9437, 0.438], ["Y", "1a", 0.5046, 0.4349, 0.9483], ["Y", "1a", 0.5149, 0.9324, 0.9611], ["Nb", "1a", 0.2474, 0.2059, 0.2197], ["Nb", "1a", 0.2511, 0.2077, 0.7183], ["Nb", "1a", 0.2596, 0.734, 0.7208], ["Nb", "1a", 0.2701, 0.7162, 0.2128], ["Nb", "1a", 0.7411, 0.6977, 0.2235], ["Nb", "1a", 0.7415, 0.7132, 0.714], ["Nb", "1a", 0.7617, 0.2268, 0.7132], ["Nb", "1a", 0.774, 0.227, 0.2289], ["O", "1a", 0.0086, 0.7502, 0.1558], ["O", "1a", 0.0111, 0.6344, 0.7655], ["O", "1a", 0.1988, 0.4644, 0.2907], ["O", "1a", 0.3227, 0.4615, 0.6861], ["O", "1a", 0.5047, 0.2914, 0.2023], ["O", "1a", 0.507, 0.1783, 0.8147], ["O", "1a", 0.693, 0.9627, 0.1858], ["O", "1a", 0.8162, 0.9612, 0.7882], ["N", "1a", 0.0067, 0.1382, 0.268], ["N", "1a", 0.0072, 0.2536, 0.6691], ["N", "1a", 0.2, 0.7598, 0.489], ["N", "1a", 0.1975, 0.9636, 0.7862], ["N", "1a", 0.2072, 0.2701, 0.9896], ["N", "1a", 0.3096, 0.6563, 0.987], ["N", "1a", 0.3164, 0.9641, 0.1831], ["N", "1a", 0.3165, 0.1689, 0.4906], ["N", "1a", 0.5059, 0.6731, 0.3001], ["N", "1a", 0.5076, 0.7904, 0.6981], ["N", "1a", 0.6967, 0.1612, 0.4903], ["N", "1a", 0.6975, 0.4651, 0.684], ["N", "1a", 0.7081, 0.6666, 0.9863], ["N", "1a", 0.8049, 0.2582, 0.99], ["N", "1a", 0.8179, 0.4638, 0.2851], ["N", "1a", 0.8147, 0.7656, 0.4858]], "relaxed_in": "r²SCAN", "before_relaxation": {"source": "a calculated one from the Open Quantum Materials Database", "space_group": "P1", "cell": {"a": 7.917, "b": 7.918, "c": 8.009, "alpha": 87.54, "beta": 89.94, "gamma": 89.86}, "sites": [["Y", "1a", 0, 0, 0], ["Y", "1a", 0.001, 0.4895, 0.0113], ["Y", "1a", 0.0018, 0.9813, 0.518], ["Y", "1a", 0.004, 0.51, 0.5023], ["Y", "1a", 0.4996, 0.4167, 0.4601], ["Y", "1a", 0.5023, 0.9402, 0.4376], ["Y", "1a", 0.5032, 0.4334, 0.9471], ["Y", "1a", 0.5077, 0.9249, 0.9622], ["Nb", "1a", 0.2457, 0.2037, 0.2202], ["Nb", "1a", 0.2482, 0.2058, 0.7205], ["Nb", "1a", 0.2559, 0.7285, 0.7212], ["Nb", "1a", 0.2645, 0.7117, 0.2145], ["Nb", "1a", 0.7378, 0.6956, 0.2269], ["Nb", "1a", 0.7387, 0.712, 0.7155], ["Nb", "1a", 0.7583, 0.2229, 0.7148], ["Nb", "1a", 0.7694, 0.2201, 0.2299], ["O", "1a", 0.0028, 0.7505, 0.1531], ["O", "1a", 0.0084, 0.6282, 0.7662], ["O", "1a", 0.1863, 0.4626, 0.2882], ["O", "1a", 0.3249, 0.46, 0.6868], ["O", "1a", 0.4988, 0.2936, 0.201], ["O", "1a", 0.5049, 0.1734, 0.818], ["O", "1a", 0.6825, 0.9629, 0.1863], ["O", "1a", 0.819, 0.9582, 0.787], ["N", "1a", 0.0022, 0.1355, 0.2691], ["N", "1a", 0.0045, 0.2512, 0.6677], ["N", "1a", 0.1948, 0.7574, 0.4871], ["N", "1a", 0.1956, 0.9605, 0.7866], ["N", "1a", 0.201, 0.2684, 0.9868], ["N", "1a", 0.3085, 0.6535, 0.9863], ["N", "1a", 0.3104, 0.9622, 0.1825], ["N", "1a", 0.3144, 0.1678, 0.4886], ["N", "1a", 0.5004, 0.6705, 0.3019], ["N", "1a", 0.5043, 0.7882, 0.6969], ["N", "1a", 0.6894, 0.1578, 0.49], ["N", "1a", 0.6959, 0.4631, 0.683], ["N", "1a", 0.703, 0.665, 0.9853], ["N", "1a", 0.8026, 0.2567, 0.9887], ["N", "1a", 0.8111, 0.4605, 0.2869], ["N", "1a", 0.8131, 0.7648, 0.4831]]}}, "values": {"formation_energy_eV_per_atom": -2.115, "energy_above_hull_meV_per_atom": 48, "cohesive_energy_eV_per_atom": 6.71, "band_gap_eV": 1.64, "gap_is_direct": false, "least_direct_gap_eV": 1.93, "density_g_per_cm3": 6.03, "volume_Å3_per_atom": 12.43, "magnetic_order": "none", "dimensions_of_bonding": 3, "is_polar": true, "nearest_neighbours_Å": {"Nb–N": 1.91, "Nb–O": 2.09, "Y–O": 2.2, "Y–N": 2.28}, "neighbours": {"Y1": "3 O (1 at 2.26, 1 at 2.29 and 1 at 2.85 Å) and 5 N at 2.34 to 2.90 Å [1 more N at 3.25 Å]", "Y2 and Y8": "3 O (2 at 2.20 to 2.39 and 1 at 2.73 to 2.75 Å) and 5 N at 2.37 to 2.87 Å [more N from 3.33 Å]", "Y3 and Y6": "7 N at 2.28 to 2.87 Å and 1 O at 2.48 to 2.63 Å [1 more O at 3.27 to 3.34 Å]", "Y4": "3 O (1 at 2.28, 1 at 2.35 and 1 at 2.88 Å) and 5 N (4 at 2.35 to 2.52 and 1 at 2.89 Å) [1 more O at 3.28 Å]", "Y5": "3 O (1 at 2.32, 1 at 2.33 and 1 at 2.75 Å) and 5 N (4 at 2.32 to 2.57 and 1 at 2.88 Å) [1 more O at 3.36 Å]", "Y7": "3 O (1 at 2.28, 1 at 2.33 and 1 at 2.54 Å) and 5 N at 2.35 to 2.76 Å [2 more N at 3.38 to 3.45 Å]", "Nb1, Nb2 and Nb3": "4 N at 1.91 to 2.27 Å and 2 O at 2.09 to 2.23 Å [NbN₄O₂ octahedron, uneven bonds, angles 80 to 98°]", "Nb4, Nb5 and Nb7": "4 N (3 at 1.91 to 2.01 and 1 at 2.26 to 2.31 Å) and 2 O at 2.13 to 2.21 Å [NbN₄O₂ octahedron, uneven bonds, angles 79 to 99°]", "Nb6 and Nb8": "4 N at 1.93 to 2.22 Å and 2 O at 2.15 to 2.25 Å [NbN₄O₂ octahedron, uneven bonds, angles 83 to 100°]", "O1, O2, O5 and O6": "2 Nb at 2.13 to 2.25 Å and 2 Y at 2.20 to 2.39 Å", "O3 and O8": "2 Nb at 2.14 to 2.20 Å and 3 Y (1 at 2.26 to 2.28 and 2 at 2.63 to 2.75 Å)", "O4 and O7": "2 Nb at 2.09 to 2.23 Å and 3 Y (2 at 2.30 to 2.54 and 1 at 2.85 to 2.88 Å)", "N1, N2, N9 and N10": "2 Nb at 1.94 to 2.01 Å (139 to 153° apart) and 2 Y at 2.28 to 2.49 Å", "N3 and N8": "2 Nb (1 at 1.91 to 1.93 and 1 at 2.24 to 2.31 Å) and 3 Y (2 at 2.37 to 2.46 and 1 at 2.86 to 2.87 Å)", "N4 and N15": "2 Nb at 1.97 to 2.03 Å (139 to 140° apart) and 3 Y (1 at 2.34 to 2.35 and 2 at 2.65 to 2.88 Å)", "N5 and N6": "2 Nb (1 at 1.91 and 1 at 2.23 to 2.27 Å) and 3 Y (1 at 2.35 to 2.37 and 2 at 2.69 to 2.72 Å)", "N7": "2 Nb at 2.00 and 2.02 Å (150° apart) and 3 Y (1 at 2.38, 1 at 2.54 and 1 at 2.90 Å)", "N11, N13, N14 and N16": "2 Nb (1 at 1.93 to 1.95 and 1 at 2.21 to 2.26 Å) and 3 Y at 2.31 to 2.81 Å", "N12": "2 Nb at 1.95 and 2.01 Å (151° apart) and 3 Y (1 at 2.42, 1 at 2.61 and 1 at 2.89 Å)"}, "shortest_distances_of_other_pairs_Å": {"Y–Nb": 3.13, "Nb–Nb": 3.72, "Y–Y": 3.73}, "lowest_mixture_of_other_formulas": [{"formula": "YNb2N4", "space_group": "Cmcm", "share_of_atoms": 0.467, "formation_energy_eV_per_atom": -1.46, "structure_is_from": "OQMD"}, {"formula": "Y2O3", "space_group": "Ia-3", "share_of_atoms": 0.333, "formation_energy_eV_per_atom": -3.871, "structure_is_from": "the Materials Project"}, {"formula": "Nb3N5", "space_group": "Cmcm", "share_of_atoms": 0.178, "formation_energy_eV_per_atom": -1.075, "structure_is_from": "the Materials Project"}, {"formula": "N2", "space_group": "Pa-3", "share_of_atoms": 0.022, "formation_energy_eV_per_atom": -0.016, "structure_is_from": "the Materials Project"}], "energy_above_that_mixture_meV_per_atom": 48}, "notes_on_the_results": {"notes": ["Through its 1 to 3 O and 5 to 7 N, each Y shares faces with 2 Nb, edges with 4 Y and 4 Nb, and corners with 6 Y and 2 Nb. Through its 2 O and 4 N, each Nb shares faces with 2 Y, edges with 4 Y, and corners with 2 Y and 6 Nb (Nb–N/O–Nb 135 to 159°).", "No moments survive from a start with parallel spins.", "The band gap is indirect, from the zone-boundary point k = (0.5, 0, 0.5) to the zone-boundary point k = (0, 0, 0.5). The least direct gap lies at a point near k = (0.06, 0.06, 0.33). Here k is in the reciprocal axes of the conventional cell."]}, "run_times": {"relaxation_and_ground_state": ["The learned potential PET-MAD, first guess at the structure, which DFT may not use (40 atoms): 21 s on 4 vCPUs (Intel Xeon).", "r²SCAN single point (40 atoms, 3×3×3 k-mesh, spin-polarised): 32 s on 16 vCPUs (AMD EPYC).", "r²SCAN relaxation, 2 runs (40 atoms): 53 s (90 k-points, 2 steps) and 75 s (3×3×3 k-mesh, 9 steps) on 16 vCPUs.", "r²SCAN single point with band energies, 2 runs (40 atoms, 16 k-points): 32 s (bands at 46 k-points) and 63 s (bands at 89 k-points) on 16 vCPUs (AMD EPYC).", "Together these used 69 vCPU-minutes."]}}